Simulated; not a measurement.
{"formula": "HfPt", "space_group": "Pnma", "property": "relaxed structure and formation energy", "method": {"name": "r²SCAN", "program": "dft", "known_error": "On alloys and other crystals with few anions or none in our tests, it missed measured formation enthalpies by 0.05 eV per atom and volumes by 1.5% on average. Its competing phases and elements may have used any of our builds. Put on one zero, their energies agreed within 0.13 meV per atom in nine of ten, but about one magnetic run in fifty ended in another state."}, "notes": ["A learned potential took the relaxation's first steps, and DFT finished it. No distortion of lower symmetry was looked for, except any that an order of spins or orbitals brings, so the crystal may be unstable against one.", "The values with spin–orbit coupling rest on a further run, with no atom moved. All the others leave it out.", "The hull is built from a list of measured and predicted phases of these elements, in the same method. Most of those were relaxed by a learned potential and then loosely by DFT, which in a few left the potential's cell as it was.", "In our tests the cohesive energies of 22 transition metals missed by 0.4 eV per atom on average, and a compound carries its elements' errors in proportion.", "The states at the Fermi level are averaged over about 0.1 eV.", "The formation energy is relative to hcp Hf and fcc Pt."], "structure": {"cell": {"a": 6.302, "b": 4.362, "c": 5.424}, "sites": [["Hf", "4c", 0.1764, 0.25, 0.1441], ["Pt", "4c", 0.045, 0.25, 0.6631]], "relaxed_in": "r²SCAN", "before_relaxation": {"source": "a calculated one from the Alexandria database", "space_group": "Pnma", "cell": {"a": 6.274, "b": 4.389, "c": 5.468}, "sites": [["Hf", "4c", 0.1741, 0.25, 0.1434], ["Pt", "4c", 0.0449, 0.25, 0.663]]}}, "values": {"formation_energy_eV_per_atom": -1.201, "energy_above_hull_meV_per_atom": 20, "cohesive_energy_eV_per_atom": 7.22, "band_gap_eV": 0.0, "states_at_fermi_level_per_eV_per_atom": 0.59, "unenhanced_sommerfeld_coefficient_mJ_per_K2_per_mol_of_atoms": 1.4, "density_g_per_cm3": 16.64, "volume_Å3_per_atom": 18.64, "magnetic_order": "none", "formation_energy_with_spin_orbit_eV_per_atom": -1.202, "band_gap_with_spin_orbit_eV": 0.0, "states_at_fermi_level_with_spin_orbit_per_eV_per_atom": 0.55, "dimensions_of_bonding": 3, "is_polar": false, "nearest_neighbours_Å": {"Hf–Pt": 2.74}, "neighbours": {"Hf": "7 Pt at 2.74 to 2.93 Å and 8 Hf (2 at 3.35, 2 at 3.48 and 4 at 3.60 Å)", "Pt": "7 Hf at 2.74 to 2.93 Å and 4 Pt (2 at 2.87 and 2 at 3.29 Å)"}, "lowest_mixture_of_other_formulas": [{"formula": "Hf7Pt10", "space_group": "Cmce", "share_of_atoms": 0.586, "formation_energy_eV_per_atom": -1.201, "structure_is_by_analogy": true}, {"formula": "Hf5Pt3", "space_group": "P6_3/mcm", "share_of_atoms": 0.414, "formation_energy_eV_per_atom": -0.915, "structure_is_by_analogy": true}], "energy_above_that_mixture_meV_per_atom": -119}, "measured": ["Measured on HfPt (phase not stated): formation enthalpy -226.7 kJ/mol (crystal structure not reported).", "Measured on HfPt (Cmcm): formation enthalpy -226 kJ/mol, or -1.171 eV/atom (experimental value quoted from Gachon et al.).", "Measured on HfPt (Pm-3m): volume 16.85 Å³/atom (diffraction)."], "notes_on_the_results": {"notes": ["The crystal lies 20 meV per atom above another structure of this formula, one from the Materials Project in space group Cmcm. That structure has a formation energy of −1.221 eV per atom and 18.7 Å³ per atom, and is listed with 4 atoms in its primitive cell. On its own mesh of k-points, that structure's gap is zero in r²SCAN. The Materials Project or the COD lists a sample in that space group.", "No lower state came from starting with parallel or opposed spins."]}, "run_times": {"relaxation_and_ground_state": ["The learned potential PET-MAD, first guess at the structure, which DFT may not use (8 atoms): 11 s on 4 vCPUs (Intel Xeon).", "r²SCAN single point, 10 runs (8 atoms): from 15 s (72 k-points, spin-polarised) to 43 s (240 k-points, spin-polarised, light settings) on 4 vCPUs (Intel Xeon), summing to 5.0 min.", "r²SCAN single point, 2 runs (16 atoms, 120 k-points, spin-polarised, light settings): 19 to 24 s each on 16 vCPUs (Intel Xeon).", "r²SCAN relaxation (8 atoms, 240 k-points, 6 steps): 12 s on 16 vCPUs (Intel Xeon).", "r²SCAN single point with band energies (8 atoms, 300 k-points, bands at 270 k-points): 14 s on 16 vCPUs (Intel Xeon).", "r²SCAN single point with density of states (8 atoms, 180 k-points, 1,440-point k-mesh for the density of states): 11 s on 16 vCPUs (Intel Xeon).", "r²SCAN+SOC single point with density of states (8 atoms, 180 k-points, 1,440-point k-mesh for the density of states): 31 s on 16 vCPUs (AMD EPYC).", "Together these used 50 vCPU-minutes."]}}